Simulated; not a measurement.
{"property": "core-level binding energies and their shifts (XPS)", "surface": "amorphous SiO₂ with 4.1 OH per nm²", "species": "GaEt3 (triethylgallium), adsorbed whole. Its Ga is near enough to the surface's O for a long or partial bond.", "structure_from": "r²SCAN+rVV10 in our DFT code relaxed it, after a search with a learned potential. It's the lowest structure found in which the adsorbate stays whole, and its reactions, which may lead lower, weren't searched for. In that functional it lies at -0.94 eV from the clean slab and the free adsorbate.", "series": ["Core levels after adsorption of compounds of Ga on amorphous SiO₂ with 4.1 OH per nm², changing the ligands", "Core levels after adsorption of GaEt3 on hydroxylated amorphous oxides, changing the oxide", "Core levels after adsorption of GaEt3 on hydroxylated SiO₂, changing its form and face", "Core levels after adsorption of GaEt3 on the metals, nitrides and oxides that meet in selective deposition, changing the surface", "Core levels after adsorption of GaEt3 on amorphous SiO₂, changing how the surface is ended"], "slab": "The slab was cut from a glass that the learned potential PET-MAD-S 1.6 quenched from the melt, and that r²SCAN+rVV10 relaxed to zero stress. Its lower part is held, and the cut bonds there are capped with H or OH. That potential chose which silanols to condense, and annealed the top, and r²SCAN+rVV10 then chose among several forms. Here its cell has 60 O, 29 Si, 27 H, Ga and 6 C in all, on 1.45 nm², which makes 0.69 of the added species per nm². This is one patch of 1.5 nm² of one glass, whose sites differ from each other and from other patches'. It has strained small rings, and hollows about 5 Å deep. The clean face is metastable, as a rearranged form of a slab of 101 atoms lies about 1.6 eV lower in r²SCAN+rVV10.", "definition": "A binding energy is the energy that takes one electron out of that atom's core shell, with the other electrons relaxed and the nuclei held, as in the main line of an X-ray photoelectron spectrum (XPS). It counts from the clean face's vacuum level, with the substrate's own lines held where they are on the clean face, as spectra are aligned in practice. A measured spectrum counts from the sample's Fermi level, and so lies several eV lower, so it's the distances between the lines here, the substrate's included, that compare with one. A shift is this line less the other, so that a positive one is a higher binding energy. Its initial-state part is the change in the depth of the shell's Kohn–Sham level without a hole, and its final-state part is the rest, which is negative where the hole is better screened. Satellites, multiplets and vibrations are left out.", "method": "Plane-wave PAW DFT in VASP 6.6.1, in r²SCAN, HSE06 and PBEsol, all on that one structure, with a cutoff of 450 eV, real-space projectors, Gaussian smearing of 0.05 eV, the Γ point, and the Coulomb kernel cut off across the vacuum. The PAW files are O, Si_GW, H, Ga_d and C. Each energy is the difference of two self-consistent total energies, with and without the hole (ΔSCF). The hole is spherical and has no spin, and the rest of the core is frozen. The runs have no spin. The electron leaves the slab. Our own classical correction turns the thin slab, with a hole in every cell, into a thick solid with one hole. It treats the hole as a charge in a layered dielectric (after Komsa and Pasquarello, Phys. Rev. Lett. 110, 095505, 2013), whose permittivity is the slab's own answer to a field in r²SCAN. With a hole the bands' fillings are held, with few or no empty bands, so VASP's warnings of too few bands and of their order are expected. The energy is minimised until a step gains under 3 meV, or for at most 16 steps (twice, if those still gain over 30), in PBEsol from the ground state's orbitals, and then in each other functional from the last one's. That aims at the state which grows out of the ground state, though where the hole pulls an empty level down, electrons can drift into it. Charges are Bader's, from critic2, and count the hole's own. They're only a rough guide to a shift, since a hole makes its atom's basin swell, and the border between two atoms of one element moves easily. So a species' gain of Bader electrons overstates what the hole draws from the slab, most of all where its atom is bonded to the surface. A bond here is a distance within about 0.4 Å of the sum of two covalent radii.", "scale": "The calculation gives only differences, so each functional is made to match one measured line of each element, which no shift depends on: Ga 2p3/2 at 1116.4 eV from the Fermi level in gallium (as given by the X-Ray Data Booklet), with HSE06 made to match r²SCAN on GaMe3 gas instead; C 1s at 290.84 eV in CH4 gas (as given by Wang and Chong, 2025); O 1s at 539.9 eV in H2O gas (as given by Ozaki et al., 2016); Si 2p3/2 at 107.1 eV in SiH4 gas (our estimate from the 107.3 eV that Ozaki et al., 2016 give for Si 2p, which we take for the doublet's centre). ", "known_errors": "Our lab check was on OH, water and small molecules on oxides, half of them on TiO₂. r²SCAN missed 14 measured shifts between two lines of one element in one sample by 0.30 eV on average, or 11% of their mean size (HSE06 by 0.31 eV and PBEsol by 0.29 eV), and by 1.1 at most, and had the right sign in 14 of the 14 of 0.2 eV or more. It missed 4 distances between lines of unlike elements by 0.34 eV on average, or 0.16% (HSE06 by 0.26 eV and PBEsol by 0.53 eV), and by 0.5 at most. That met our own marks. It had no case like this one, with such a species on this sort of substrate, so these values' errors may be larger. The scale of Ga is set in a metallic crystal, and carries over to other materials less well. On such scales r²SCAN's binding energies of gases were off from measurements by -0.1 to +0.1 eV for Sn, -1.2 to -0.3 eV for Ti, -1.1 to -0.3 eV for Cr, +0.3 to +0.4 eV for Fe and +0.2 to +0.9 eV for Co (at most 0.3%), and no other element was tested. A distance between such a line and another element's has that error too, and shifts between like compounds should be surer. On the molecules by which we chose the PAW files, r²SCAN's shifts differed on average from those of all-electron PySCF, whose whole core relaxes, by 0.04 eV for Ga (2%; 4 molecules; 0.29 eV in the final-state part alone), 0.05 eV for C (1%; 10 molecules; 0.03 eV in the final-state part alone), 0.03 eV for O (2%; 8 molecules; 0.05 eV in the final-state part alone) and 0.18 eV for Si (7%; 6 molecules; 0.11 eV in the final-state part alone). In tests on a few insulators and semiconductors, a line moved by 0.03 eV on average and 0.16 at most with the holes twice as far apart, at the same coverage (21 holes, in PBEsol); by 0.03 eV on average and 0.10 at most with a thicker slab (9 holes, in PBEsol); by 0.01 eV on average and 0.08 at most with a finer k-mesh (15 holes, in PBEsol); by 0.03 eV on average and 0.13 at most with a cutoff of 600 eV and exact projectors (9 holes, in r²SCAN). Between our thin slabs of one compound, the distance of the substrate's own lines from each other varies by up to about 0.4 eV (0.7 in SrTiO₃). No shift of a surface species from a free molecule was checked against measurements, and such a one also has the error of the face's vacuum level. The lines are for this coverage, and include the field of the species in the other cells. In three PBEsol tests outside metals, a quarter of the coverage moved a line by 0.14 to 0.37 eV, or 14 to 27% of the species' change to the vacuum level. A line also depends on its structure: bonds 0.02 Å shorter moved one molecule's Hf 4f by 0.22 eV.", "substrate": {"about": "Its own lines are of a hole on one atom near the clean slab's middle, which is only 5 Å under its outermost atoms, moved by their initial-state shifts to the mean of that element's atoms there.", "binding_energy_eV": {"Si 2p3/2": {"r²SCAN": 108.86, "HSE06": 108.91, "PBEsol": 108.59}, "O 1s": {"r²SCAN": 538.2, "HSE06": 538.17, "PBEsol": 538.16}}, "standard_deviation_of_those_atoms'_levels_in_r²SCAN_eV": {"Si": 0.18, "O": 0.16}, "electronic_permittivity_in_the_slab's_middle_in_r²SCAN": 2.3, "change_of_the_vacuum_level_from_the_clean_face's_in_r²SCAN_eV": 0.4}, "lines": [{"line": "Ga 2p3/2", "atom": "Ga1", "which_is": "Ga in GaEt3 (which has no bond to the surface), bonded to 3 C", "atoms_like_it_with_itself": 1, "bond_lengths_ang": {"C": [1.97, 1.98, 2.0]}, "height_over_the_clean_face's_outermost_heavy_atom_ang": 0.6, "binding_energy_eV": {"r²SCAN": 1121.33, "HSE06": 1121.32, "PBEsol": 1121.18}, "shifts": [{"from": "free GaEt3's Ga bonded to 3 C", "eV": {"r²SCAN": -1.44, "HSE06": -1.45, "PBEsol": -1.48}, "initial-state_part_in_r²SCAN_eV": -0.72, "final-state_part_in_r²SCAN_eV": -0.72}], "in_r²SCAN": {"bader_charge_without_and_with_the_hole_e": [1.27, 1.52], "species'_gain_of_bader_electrons_with_the_hole": 0.09, "correction_for_the_hole's_images_already_included_eV": 2.43}}, {"line": "C 1s", "atom": "C2", "which_is": "C in GaEt3 (which has no bond to the surface), bonded to 2 H, C and Ga", "atoms_like_it_with_itself": 3, "bond_lengths_ang": {"H": [1.09, 1.1], "C": [1.53], "Ga": [1.98]}, "height_over_the_clean_face's_outermost_heavy_atom_ang": 0.1, "binding_energy_eV": {"r²SCAN": 288.19, "HSE06": 288.21, "PBEsol": 288.28}, "shifts": [{"from": "free GaEt3's C bonded to 2 H, C and Ga", "eV": {"r²SCAN": -1.29, "HSE06": -1.31, "PBEsol": -1.33}, "initial-state_part_in_r²SCAN_eV": -0.59, "final-state_part_in_r²SCAN_eV": -0.7}], "in_r²SCAN": {"bader_charge_without_and_with_the_hole_e": [-0.36, -1.15], "species'_gain_of_bader_electrons_with_the_hole": 0.07, "range_of_the_like_atoms'_initial-state_shifts_from_this_one_eV": [-0.01, 0.29], "correction_for_the_hole's_images_already_included_eV": 2.38}}, {"line": "C 1s", "atom": "C3", "which_is": "C in GaEt3 (which has no bond to the surface), bonded to 3 H and C", "atoms_like_it_with_itself": 2, "bond_lengths_ang": {"H": [1.09, 1.09, 1.09], "C": [1.53]}, "height_over_the_clean_face's_outermost_heavy_atom_ang": 3.2, "binding_energy_eV": {"r²SCAN": 289.28, "HSE06": 289.29, "PBEsol": 289.27}, "shifts": [{"from": "free GaEt3's C bonded to 3 H and C", "eV": {"r²SCAN": -1.04, "HSE06": -1.04, "PBEsol": -1.07}, "initial-state_part_in_r²SCAN_eV": -0.51, "final-state_part_in_r²SCAN_eV": -0.53}], "in_r²SCAN": {"bader_charge_without_and_with_the_hole_e": [-0.02, -1.09], "species'_gain_of_bader_electrons_with_the_hole": 0.04, "range_of_the_like_atoms'_initial-state_shifts_from_this_one_eV": [0.0, 0.2], "correction_for_the_hole's_images_already_included_eV": 2.68}}, {"line": "C 1s", "atom": "C4", "which_is": "C in GaEt3 (which has no bond to the surface), bonded to 3 H and C", "atoms_like_it_with_itself": 1, "bond_lengths_ang": {"H": [1.1, 1.1, 1.1], "C": [1.53]}, "height_over_the_clean_face's_outermost_heavy_atom_ang": -0.5, "binding_energy_eV": {"r²SCAN": 289.88, "HSE06": 289.89, "PBEsol": 289.84}, "shifts": [{"from": "free GaEt3's C bonded to 3 H and C", "eV": {"r²SCAN": -0.44, "HSE06": -0.45, "PBEsol": -0.5}, "initial-state_part_in_r²SCAN_eV": 0.46, "final-state_part_in_r²SCAN_eV": -0.9}], "in_r²SCAN": {"bader_charge_without_and_with_the_hole_e": [0.02, -1.09], "species'_gain_of_bader_electrons_with_the_hole": 0.07, "correction_for_the_hole's_images_already_included_eV": 2.32}}], "agreement_of_the_functionals": {"shifts_whose_sign_they_agree_on": 4, "shifts_whose_sign_they_disagree_on": 0, "their_mean_span": "0.05 eV, or 4% of the shifts' mean size"}, "structure": {"about": "In Å, with z along the outward normal. The atoms with lines are numbered, and the rest of the species and the slab's nearest atoms follow.", "cell_ang": [[12.048, 0.0, 0.0], [-0.184, 12.041, 0.0], [0.0, 0.0, 25.0]], "atoms": ["Ga1 0.00 0.00 0.00", "C2 0.04 1.92 -0.50", "C3 1.39 0.22 2.58", "C4 -2.61 -0.51 -1.13", "C -1.17 -1.04 -1.24", "H -3.28 -0.97 -1.87", "H -3.03 -0.69 -0.14", "H -2.64 0.57 -1.31", "H -0.82 -0.93 -2.27", "H -1.14 -2.11 -1.02", "C 0.36 -0.63 1.83", "H 1.07 1.26 2.66", "H 1.58 -0.15 3.59", "H 2.35 0.22 2.06", "H 0.69 -1.68 1.78", "H -0.59 -0.64 2.38", "C -0.02 2.15 -2.01", "H 0.84 1.72 -2.52", "H -0.90 1.68 -2.46", "H -0.05 3.22 -2.27", "H -0.82 2.39 -0.02", "H 0.91 2.42 -0.07", "H -4.73 -2.41 -0.91", "O 2.20 -0.40 -0.71", "H 7.16 1.36 -0.87", "O 2.44 4.12 -1.40", "H 2.61 0.50 -0.78", "O -3.04 1.30 -4.16", "O 2.33 -0.49 -3.33", "O -2.79 -1.37 -4.59", "O 1.49 -2.57 -1.89", "O 3.22 2.77 -3.63", "O -5.68 -2.30 -0.91", "O 0.02 -4.67 -1.86", "O -2.80 3.94 -3.14", "O 3.59 1.77 -1.19", "O -1.79 -3.71 -3.53", "O -0.61 3.74 -5.23", "O 1.67 4.71 -4.31", "Si 3.52 3.15 -2.06", "H 2.35 5.06 -1.63", "O -6.06 -1.41 -3.39", "Si 0.22 5.11 -4.89", "O -0.78 5.96 -3.95", "Si -3.56 2.85 -4.08", "O 6.41 1.95 -0.98"]}, "run_times": ["the ground state of a slab in VASP, in PBEsol and then r²SCAN and then HSE06, with its answer to a field (123 atoms): 1,087 s on 16 vCPUs (AMD EPYC).", "a core hole of a slab in VASP, in PBEsol and then r²SCAN and then HSE06, 4 runs (123 atoms): 549 to 672 s each on 16 vCPUs (AMD EPYC, Intel Xeon)."]}